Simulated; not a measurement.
{"formula": "ErAsTe", "space_group": "Pnma", "property": "refractive index and optical absorption", "method": {"name": "r²SCAN by independent particles, moved to HSE06's gap, without excitons, local fields, phonons or spin–orbit coupling", "program": "our DFT code"}, "notes": ["If p, d or f levels of Te form a band edge, spin–orbit coupling mixes them, which can shrink the spread between polarisations. The 4f electrons of Er are held in the core, so every transition from or to them is missing, and the real crystal can absorb light below these onsets.", "Spin–orbit coupling, which is left out, narrows the band gap by an estimated 0.06 eV, but hardly changes the least direct one.", "Coordinates of k are in the reciprocal axes of the conventional cell.", "The remaining notes are on the crystal's structure and ground state.", "Er is calculated as trivalent, with its 4f electrons held in the core, so their moment and levels are left out. Its PAW file is pslibrary's, regenerated with an added f projector that was set by agreement with VASP.", "The ground state's values with spin–orbit coupling are our DFT code's without it, plus the changes that VASP finds in r²SCAN, since our DFT code can't add it with our PAW files that hold 4f electrons in the core."], "caution": "Some of these results are doubtful; see the notes after them.", "structure": {"cell": {"a": 7.479, "b": 4.028, "c": 9.842}, "sites": [["Er", "4c", 0.2325, 0.25, 0.1583], ["As", "4c", 0.0969, 0.25, 0.4604], ["Te", "4c", 0.0835, 0.25, 0.851]], "relaxed_in": "r²SCAN", "starting_structure": "a measured one from the Crystallography Open Database"}, "values": {"refractive_index_at_long_wavelengths": 4.16, "electronic_permittivity": 17.3, "refractive_index_at_589_nm": 4.51, "refractive_index_at_589_nm_by_polarisation": {"along a": 4.81, "along b": 4.93, "along c": 3.8}, "birefringence_at_long_wavelengths": 0.611, "birefringence_at_589_nm": 1.127, "abbe_number": null, "onset_of_direct_absorption_at_1_per_μm_eV": 0.63, "onset_above_band_gap_eV": 0.08, "onset_of_direct_absorption_at_10_per_μm_eV": 1.14, "direct_absorption_at_589_nm_per_μm": 30, "efficiency_of_an_ideal_solar_cell_0.5_μm_thick_by_direct_absorption_percent": 16.1}, "ground_state": {"method": "r²SCAN", "program": "our DFT code", "energy_above_hull_meV_per_atom": 0, "magnetic_order_without_4f_moments": "none"}, "notes_on_the_results": {"notes": ["Every transition is moved up by 0.21 eV, which makes the least direct gap 0.59 eV, as in HSE06. The band gap in HSE06 is 0.56 eV, and without phonons nothing is absorbed between the two.", "The transition across r²SCAN's least direct gap, at the zone-boundary point k = (0.5, 0, 0.5), is allowed: its Kane energy 2|p|²/m is 1.30 eV, as a mean over polarisations (1.7 along a, 0.00 along b and 2.2 along c). Several states lie at each end, and the Kane energy is summed over those at one end.", "Some polarisation reaches 1 per μm at 0.60 eV, and at 0.95 eV all of them do, a spread of 0.35 eV. By axis, it is first reached at 0.62 eV along a, 0.95 eV along b and 0.60 eV along c.", "Up to 8 eV, the mean ε₂, smoothed, has a peak of 18 at 3.7 eV.", "Light of 589 nm lies above the direct gap, so the index there is the real part of a complex one, which we haven't tested and which can change fast with the wavelength. The mean index doesn't rise from 656 nm to 486, where it is 4.67 and 4.40, so it has no Abbe number.", "Sunlight (AM1.5G) offers 64.5 mA/cm² above the band gap of 0.56 eV, of which a film 500 nm thick on a mirror, with no reflection at its front, absorbs 60.4. With only the radiative loss of a perfect absorber with that gap, a film's efficiency would be 16.1%.", "The onsets share the error of HSE06's gap. We have no test on a narrow gap among heavy atoms with 4f electrons in the core, and in our tests on 56 compounds of Tl, Pb or Bi, HSE06 without spin–orbit coupling missed the measured gap by 0.5 eV on average, and was usually too wide.", "The remaining notes are on the crystal's structure and ground state.", "Learned potentials relaxed some other structures of this formula and put them higher, and DFT didn't calculate them, so one may still be lower.", "The ground state's band edges weren't searched for again with spin–orbit coupling, so its gap with that may be too wide.", "Without spin–orbit coupling, a narrow gap in r²SCAN of a compound of Sb, Te, Hg or Tl can be too wide as well as too narrow."], "on_the_method": {"known_error": "We have no test with 4f electrons held in the core, and in our tests on 54 other crystals with direct gaps over 1.2 eV, it missed the refractive index measured below the gap by 3% on average."}}, "run_times": {"this_property": ["Our DFT code, HSE06 single point with band energies (12 atoms, 72 k-points, bands at 6 k-points): 5.7 min on 16 vCPUs (AMD EPYC).", "Our DFT code, r²SCAN single point with independent-particle optics, 2 runs (12 atoms, 120 k-points): 28 s (1 k-point for the optics, 36 empty bands) and 13 min (75 empty bands) on 4 vCPUs (AMD EPYC).", "Together these used 2.4 vCPU-hours."]}}